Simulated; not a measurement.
{"formula": "NiPt", "space_group": "P4/mmm", "property": "surface energy and work function", "of": {"face": "(1 0 1)", "termination": "NiPt, with NiPt at 2.16 Å beneath it as cut"}, "method": {"name": "r²SCAN on a slab", "program": "dft", "known_error": "In our r²SCAN tests on four faces of Fe and Ni, work functions were 0.25 to 1.0 eV too low, and Fe's mean surface energy matched measurement; other magnets' are untested."}, "notes": ["The slab was started in the crystal's magnetic order, and no other was tried at the face.", "The surface stress is rough: in our test on one face of a metal, it went from 0.8 to 1.9 N/m with the mesh and the thickness.", "The moments are sizes, for each element's outermost atoms, however deep those lie. Each is within a sphere whose radius is about 0.4 of its atom's shortest bond, so a change in that bond at the face changes the value by that alone.", "The cut breaks 32.9 Ni–Pt (2.62 Å), 8.2 Ni–Ni (2.71 Å) and 8.2 Pt–Pt (2.71 Å) bonds per nm², for the two new faces together.", "The slab is bare and stoichiometric. A learned potential (PET-OMat) chose its cut and starting positions, from which r²SCAN relaxed it. A reconstruction may have been missed, and no other thickness was tried.", "The values leave out spin–orbit coupling.", "The remaining notes are on the crystal's structure and ground state.", "r²SCAN can give a metal moments that are too large, or that the real one lacks, and can choose the wrong order."], "caution": "The crystal's structure or ground state is in some doubt; see the notes after the results.", "values": {"surface_energy_J_per_m2": 1.77, "work_function_eV": 4.99, "tensile_surface_stress_averaged_over_directions_N_per_m": 2.3, "outer_atoms_move_out_from_slab_middle_A": {"Ni": -0.01, "Pt": -0.01}, "moment_within_spheres_of_topmost_atoms_μB": {"Ni": 1.07, "Pt": 0.35}, "their_moment_within_spheres_in_the_crystal_μB": {"Ni": 0.97, "Pt": 0.4}}, "structure": {"cell": {"a": 2.71, "c": 3.572}, "sites": [["Ni", "1a", 0, 0, 0], ["Pt", "1d", 0.5, 0.5, 0.5]], "relaxed_in": "r²SCAN", "starting_structure": "a calculated one from the Materials Project", "slab": {"atoms": 14, "thickness_A": 15.1, "surface_cell": {"a": 2.71, "b": 4.48, "gamma": 90.0}}}, "ground_state": {"method": "r²SCAN", "program": "dft", "energy_above_hull_meV_per_atom": 0, "magnetic_order": "ferromagnetic"}, "notes_on_the_results": {"notes": ["The remaining notes are on the crystal's structure and ground state.", "Learned potentials relaxed some other structures of this formula and put them higher, and DFT didn't calculate them, so one may still be lower."]}, "run_times": {"this_property": ["The learned potential PET-OMat, screening and relaxations of candidate slabs, 3 runs (at most 96 atoms): from 15 s (1 face) to 50 s (12 faces) on 16 vCPUs (Intel Xeon), summing to 84 s.", "r²SCAN relaxation in a fixed cell, 5 runs (spin-polarised, cell with vacuum): from 78 s (8 atoms, 196 k-points, 3 steps) to 17 min (24 atoms, 84 k-points, 5 steps) on 16 vCPUs, summing to 34 min.", "r²SCAN single point, 5 runs (spin-polarised): from 63 s (4 atoms, 3,800 k-points) to 7.0 min (24 atoms, 160 k-points, cell with vacuum) on 16 vCPUs, summing to 19 min.", "r²SCAN single point, 5 runs (spin-polarised): from 35 s (2 atoms, 7,600 k-points) to 3.3 min (8 atoms, 400 k-points, cell with vacuum) on 4 vCPUs, summing to 8.3 min.", "Together these used 15 vCPU-hours.", "These runs were for 5 cuts of its faces together."]}}